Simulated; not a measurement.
{"step": "SiH2F* → SiH2* + F*", "face": "NiSi₂(111)", "about": "Part of a network of reactions for the thermal atomic layer deposition of NiSi2 on itself. The slab was cut from the crystal at rev-vdW-DF2's lattice (a = 5.437 Å), and is 10.9 Å thick, with its lowest 50% of atoms held and Si outermost. In rev-vdW-DF2 it had the lowest surface energy of 18 endings of 9 low-index faces that aren't polar, each in its smallest cell, at chemical potentials midway between those of the film's equilibria with its two neighbouring solids. In rev-vdW-DF2's tests of this slab with Cl, CO and an adatom, a finer k-mesh than the energies' moved an energy of adsorption by up to 0.02 eV (2.5%), a wider cell (where the site was the same) by 0.009 eV (1.1%), and more held layers by 0.01 eV (1.2%), where the percentages are of those energies' mean size.", "method": "Plane-wave PAW DFT in our DFT code. rev-vdW-DF2 made the structures and vibrations, from starts that learned potentials proposed, and r²SCAN+rVV10, optB88-vdW and RPBE are single points on those structures. optB88-vdW is close kin to rev-vdW-DF2, so their agreement shows little, and RPBE has no dispersion, so it binds large fragments too weakly. A star marks what is adsorbed. Each fragment is alone in its cell on a clean face, where a film that grows is crowded and rough. Energies are electronic, with no zero-point energy unless they say so. The slab is Ni36Si72, with its lowest 54 atoms held, in a cell of 1.15 nm² by 27.5 Å, with a dipole correction. Its k-mesh is 2×2 shifted for structures and 3×3 shifted for energies, which are extrapolated from a Gaussian smearing of 0.2 eV. Each energy had a search for lower electronic states. rev-vdW-DF2's also tested for a magnet, and the other methods have spin only where it found one. Wavenumbers are with the slab held still, so by the reduced mass the stretch of a bond to one of its atoms is too low, by up to about half where that atom is much the lighter. Reactants and products are each at their lowest found, and apart, from runs that aren't among those timed here. Atoms count as bonded within 1.22 times the sum of their covalent radii plus 0.1 Å, and hollows of different stacking aren't told apart.", "search": "The learned potential PET-MAD began 18 scans and 40 guesses with the bonds half made, and refined the lowest, which it also tried at 24 other places. Another learned potential climbed from 32 copies of the lowest tops. DFT tried 2 of the lowest paths, and a lower one may exist. Moves between sites and conformers are taken to be faster than the step. One calculator jumped between all these structures, which is the likely cause of any warning on its trajectory's energy.", "known_errors": ["Against 15 barriers of small molecules on Ru, Rh, Ir and NiAl, derived from measurements (three are those of functionals that match molecular beams, one of them RPBE), the mean absolute error was 0.41 eV (46% of the mean size) in rev-vdW-DF2, 0.50 (55%) in r²SCAN+rVV10, 0.35 (39%) in optB88-vdW and 0.16 (18%) in RPBE. On average rev-vdW-DF2 put the 7 from the gas 0.56 eV (77%) too low, the 5 splittings on the surface 0.29 eV (31%) too low and the 3 recombinations 0.28 eV (22%) too high. In rev-vdW-DF2, 29 differences between them of over 0.2 eV (0.87 on average) were 58% off, and 86% had the right sign. So rev-vdW-DF2 missed our pass mark (0.2 eV and 25%, with differences under 50% off and 85% right in sign). RPBE met it. Trends between faces are barely tested. No measured case had a halogen, a precursor or a large ligand, or was on Mo or a silicide.", "A random 162 steps were searched again on PET-MAD alone, about three times as hard and from another seed. In rev-vdW-DF2 its top was over 0.1 eV lower (about 14% of a typical barrier) in 24, and that much higher in 11. Only 10 of the lower ones were converged saddles that lead to the products, and those were at most 0.5 eV lower.", "As a test of the program alone, VASP made r²SCAN+rVV10 single points on the same structures for 1099 steps of smaller fragments without spin. Its barriers differed from our DFT code's by a mean 0.004 eV (0.6% of their mean size), and by at most 0.03."], "outcome": "The top is a saddle that was converged on DFT's forces, with a negative curvature along its mode. DFT relaxations from its two sides gave the structures before and after it. Those could stop at 0.05 eV/Å, so either may be a shelf and no true minimum.", "top_above_the_reactants_eV": {"rev-vdW-DF2": 0.77, "r²SCAN+rVV10": 0.87, "optB88-vdW": 0.85, "RPBE": 0.91, "range": "0.14 eV, 16% of their mean size (0.10 eV without RPBE)"}, "reaction_energy_eV": {"rev-vdW-DF2": -0.1, "r²SCAN+rVV10": -0.16, "optB88-vdW": -0.03, "RPBE": -0.04, "range": "0.13 eV, of values near zero (0.13 eV without RPBE)", "signs": "too near zero to tell"}, "rates": {"about": "By transition-state theory, at kT/h over the highest in free energy of the top and the two sides, with no tunnelling, diffusion or count of equivalent paths. Where two fragments meet, a constant is per site, and is to be multiplied by both coverages. The adsorbate's atoms vibrate harmonically on a rigid slab, with imaginary modes and those under 50 cm⁻¹ raised to that, which understates the entropy of what is loosely bound.", "°C": [200, 300, 400], "forward": {"rev-vdW-DF2_zero_point_change_to_the_top_eV": -0.02, "rev-vdW-DF2_prefactor_over_the_top_at_300_°C_per_s": "7.3e+11", "log10_rate_constant_per_s": {"rev-vdW-DF2": [3.8, 5.3, 6.3], "r²SCAN+rVV10": [2.8, 4.4, 5.6], "optB88-vdW": [3.0, 4.6, 5.7], "RPBE": [2.4, 4.1, 5.2], "range": [1.4, 1.2, 1.1], "range_without_RPBE": [1.0, 0.9, 0.7]}}, "backward": {"rev-vdW-DF2_zero_point_change_to_the_top_eV": 0.02, "rev-vdW-DF2_prefactor_over_the_top_at_300_°C_per_s": "3.0e+12", "log10_rate_constant_per_s": {"rev-vdW-DF2": [3.0, 4.6, 5.8], "r²SCAN+rVV10": [1.3, 3.3, 4.6], "optB88-vdW": [2.9, 4.5, 5.7], "RPBE": [2.2, 4.0, 5.2], "range": [1.7, 1.3, 1.2], "range_without_RPBE": [1.7, 1.3, 1.2]}}}, "in_rev-vdW-DF2": {"apart": {"SiH2F*": "Si to 1 Si", "F*": "F to 1 Si", "SiH2*": "Si to 1 Ni and 2 Si"}, "along_the_path": {"before": {"eV_against_the_top_on_the_structures_mesh": -0.32, "parting_F1–Si2_Å": 1.64, "bonded": "Si to 1 Ni and 1 Si"}, "top": {"eV_against_the_top_on_the_structures_mesh": 0.0, "parting_F1–Si2_Å": 1.79, "bonded": "F to 1 Si; Si to 1 Ni and 2 Si"}, "after": {"eV_against_the_top_on_the_structures_mesh": -0.86, "parting_F1–Si2_Å": 3.23, "bonded": "F to 1 Si; Si to 1 Ni and 2 Si"}}, "at_the_top": {"bonds_to_the_slab_Å": {"F1–Si(s)": [2.1], "Si2–Ni(s)": [2.37], "Si2–Si(s)": [2.49, 2.76]}, "own_bonds_Å": {"F1–Si2": 1.79, "Si2–H3": 1.49, "Si2–H4": 1.5}, "bader_charge_e": -0.14, "bader_charges_e": {"F1": -0.88, "Si2": 2.0, "H3": -0.64, "H4": -0.63}, "work_function_eV": {"clean": 4.74, "with_it": 4.81}, "d_band_centre_of_the_bonded_atoms_when_clean_eV": -2.67, "largest_move_of_a_slab_atom_Å": 0.11, "wavenumbers_cm-1": "144i 102 126 167 267 441 474 712 799 847 2094 2165", "structure_Å": "F1 0.00 0.00 1.96; Si2 0.74 1.60 1.65; H3 1.84 1.58 2.66; H4 -0.47 2.35 2.11; Si(s) -0.74 -0.04 0.00; Ni(s) 1.17 1.14 -0.63; Si(s) 1.24 3.45 0.07"}}, "run_times": ["a search for a fragment's poses with the learned potential PET-MAD (112 atoms): 309 s on 16 vCPUs (Intel Xeon).", "a search for a step's saddles with the learned potential PET-MAD (112 atoms): 1,561 s on 16 vCPUs (AMD EPYC).", "rev-vdW-DF2 search for a saddle and its ends in our DFT code, with the learned potential PET-MAD choosing the steps, 2 runs (112 atoms): 371 to 2,483 s each on 16 vCPUs (AMD EPYC, Intel Xeon).", "rev-vdW-DF2 relaxation of a slab in our DFT code (108 atoms): 33 s on 16 vCPUs (AMD EPYC).", "rev-vdW-DF2 single point on a slab in our DFT code, with a search for lower electronic states, 3 runs (108 to 112 atoms): 26 to 1,069 s each on 16 vCPUs (AMD EPYC, Intel Xeon).", "r²SCAN+rVV10 single point on a slab in our DFT code, with a search for lower electronic states, 2 runs (108 to 112 atoms): 128 to 180 s each on 16 vCPUs (AMD EPYC).", "optB88-vdW single point on a slab in our DFT code, with a search for lower electronic states, 2 runs (108 to 112 atoms): 47 to 57 s each on 16 vCPUs (AMD EPYC).", "RPBE single point on a slab in our DFT code, with a search for lower electronic states, 2 runs (108 to 112 atoms): 45 to 63 s each on 16 vCPUs (AMD EPYC).", "searches for saddles and their ends with a learned potential, and not DFT (112 atoms): 19 s on one shared H100.", "rev-vdW-DF2 force constants of an adsorbate by finite differences in our DFT code (112 atoms): 1,196 s on 16 vCPUs (Intel Xeon)."]}